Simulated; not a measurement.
{"formula": "LiCuThSe3", "space_group": "Cmcm", "property": "electric field gradients and quadrupole couplings", "method": {"name": "r²SCAN", "program": "dft", "known_error": "In our tests on 74 crystals, 83 quadrupole couplings of various elements lay typically 10% from the measured ones, and within 25% four times in five, though small ones can be far off."}, "notes": ["The gradients are for atoms at rest. Vzz is the tensor's principal value of largest size. A coupling is the size of eQVzz/h, for the isotope's tabulated quadrupole moment Q (Stone, IAEA, INDC(NDS)-0833, 2021). A site's number counts its element's sites in the structure's order.", "Spin–orbit coupling is left out, which can move the gradients at and beside Th. In our tests it moved some heavy elements' by next to nothing, and Bi's in Bi₂Se₃ by over half.", "We haven't compared a gradient at Th with measurement, so the known error doesn't cover it.", "The remaining notes are on the crystal's structure and ground state.", "r²SCAN puts Cu's and Ag's filled d levels too high, so such a compound's gap is typically 0.6 to 1.1 eV too narrow, and can close."], "caution": "Some of these results are doubtful; see the notes after them.", "values": {"sites": {"Li": {"Vzz_1e21_V_per_m2": -0.044, "asymmetry": 0.85, "isotope": "7Li", "quadrupole_coupling_size_MHz": 0.042, "highest_NQR_line_MHz": 0.024}, "Cu": {"Vzz_1e21_V_per_m2": 0.36, "asymmetry": 0.51, "Vzz_axis": "along c", "isotope": "63Cu", "quadrupole_coupling_size_MHz": 1.89, "highest_NQR_line_MHz": 0.985}, "Th": {"Vzz_1e21_V_per_m2": 11.1, "asymmetry": 0.69, "isotope": "229Th", "quadrupole_coupling_size_MHz": 837, "highest_NQR_line_MHz": 233}, "Se1": {"Vzz_1e21_V_per_m2": 9.88, "asymmetry": 0.78}, "Se2": {"Vzz_1e21_V_per_m2": 10.6, "asymmetry": 0.06}}}, "structure": {"cell": {"a": 4.078, "b": 13.017, "c": 10.896}, "sites": [["Li", "4c", 0, 0.2292, 0.25], ["Cu", "4c", 0, 0.5214, 0.25], ["Th", "4a", 0, 0, 0], ["Se", "4c", 0, 0.9107, 0.25], ["Se", "8f", 0, 0.3571, 0.5811]], "relaxed_in": "r²SCAN", "starting_structure": "a calculated one from the Open Quantum Materials Database"}, "ground_state": {"method": "r²SCAN", "program": "dft", "energy_above_hull_meV_per_atom": 38, "magnetic_order": "none"}, "notes_on_the_results": {"notes": ["By Löwdin's projections, Cu's d orbitals hold 9.77 electrons, and dxy + dx²−y² − (dxz + dyz)/2 − dz² is +0.04, with z along the axis of Vzz. These counts move charge from anions to cations, so they compare only between sites with like neighbours, and to about 0.03 electron. A positive imbalance makes Vzz more positive, but uneven p orbitals, which aren't counted, often outweigh it.", "Where the asymmetry is near 1, Vzz's sign and axis say little.", "The remaining notes are on the crystal's structure and ground state.", "Another structure of this formula, one from our own calculations in space group Cmcm too but with its atoms arranged differently, lies 35 meV per atom below the crystal."]}, "run_times": {"this_property": ["r²SCAN single point with electric field gradients (12 atoms, 162 k-points): 55 s on 4 vCPUs (Intel Xeon).", "r²SCAN single point (12 atoms, 162 k-points): 71 s on 4 vCPUs (Intel Xeon).", "Together these used 8.4 vCPU-minutes."]}}